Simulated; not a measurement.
{"material": "amorphous SiO₂/largely crystalline HfO₂ with an oxide layer of 75% Be and 25% Sr", "family": "dipole layers between amorphous silica and largely crystalline hafnia", "design": {"dopant": "Be", "codopant": "Sr", "share": 25}, "added_cations_1e14_per_cm2": {"Be": 5.44, "Sr": 1.81}, "method": "Learned potentials made this structure. NEP89 quenched the two films, and PET-MAD relaxed them, and then, with every mass set to 25 u, melted the middle of the stack at 5000 K, held it at 3200 K for 4.5 ps, cooled it to 1400 K in 9 ps and then to 100 K, and relaxed it. r²SCAN at 500 eV (PAW, Γ point, dipole correction) then relaxed it for up to 12 steps, towards 0.12 eV/Å. Atoms tagged 0 stayed where the potentials put them, and those tagged 2 moved as one body. The undoped stacks' and crystalline oxides' values were calculated beforehand in the DFT code, with the same PAW files. A threshold shift is the vacuum step of a blank, which is the same stack with a layer of HfO₂, less this stack's.", "check_against_measurements": "This method missed its check: for six elements, differences between mean shifts were 0.32 V off, where 0.25 was allowed and predicting no change gives 0.44. That supports a large change's direction, and not its size. The other quantities are unchecked. No measured shift was compared for Be. Measured with Sr alone, in other stacks: the most negative of five caps of unknown dose (Kirsch et al., Applied Physics Letters, 2008), whose shifts were 0.25 to 0.6 V in size (Sivasubramani et al., VLSI Symposium 2007).", "limits": "There is no silicon channel, gate metal or fixed charge, and the layer was put at the interface by hand. The potentials have no explicit long-range electrostatics. PET-MAD's energies favour large dipoles more than r²SCAN's do, so it probably exaggerates differences between layers. The slab's free faces can set its gap. The melt's height is fixed by an assumed volume for each oxide, which the added thickness mostly repeats.", "note": "This is one small glass. Its step scatters from glass to glass by 0.6 to 1.2 V, depending on the layer, so only the mean of many is a prediction. A state's shares are as the DFT code divides it among the atoms, and another division would give other shares.", "zero_of_the_shifts": "The blank only adds HfO₂ to HfO₂, which should shift nothing, yet its vacuum step lies 0.26 ± 0.05 V from that of the stack with no layer, for an unknown cause. So the zero of these shifts is unsure by about that much, and those from the blank were mostly more negative than the measured ones.", "threshold_shift_of_all_cells_V": {"mean": -0.321, "standard_error": 0.072, "cells": 128, "mean_from_the_stack_with_no_layer": -0.056}, "r2SCAN": {"vacuum_step_hafnia_less_silica_eV": -2.173, "slab_gap_eV": 3.735, "highest_filled_state_shares": {"O": 0.93, "Si": 0.04, "Hf": 0.0, "Sr": 0.0, "Be": 0.02}, "lowest_empty_state_shares": {"O": 0.39, "Si": 0.0, "Hf": 0.6, "Sr": 0.0, "Be": 0.0}, "threshold_shift_V": 0.785, "largest_force_left_eV_per_angstrom": 0.113, "dopants": {"Be": {"effective_coordination_number": 3.22, "oxygen_bond_angstrom": 1.585, "share_of_its_oxygens_on_Si": 0.72, "share_of_its_oxygens_on_Hf": 0.33}, "Sr": {"effective_coordination_number": 5.73, "oxygen_bond_angstrom": 2.611, "share_of_its_oxygens_on_Si": 0.64, "share_of_its_oxygens_on_Hf": 0.43}}, "Si_O_Si_bridges": 37, "oxygens_on_one_Si": 23, "O_O_bonds": 0}, "structure_from_the_learned_potentials": {"cell_angstrom": [10.5, 10.5, 28.0], "elements": "O O O Si O O Si Si O O O O O O Si O O Si Si O O O Si O O Si Si Si Si O O O Si Si O O O O O O O O O Si O Si O O O O O O Si Si Si O Si O Si O Si O O Si O Si Si O O O O O O O Hf O O O Hf O O O Hf O O O O Hf Hf Hf O Hf Hf Hf O Hf Hf O Hf O Hf Hf O O O Hf Hf O O O O O Hf O O O Hf O O O Hf Hf O Hf O Hf Hf O O O O O O O O O Hf O O O O O O O O O Sr O O Sr Be O Be O O O Be Be Be Be", "tags": "0010101110110011100001100000111101010111100011001100110001111111000011002121222112111212221121211121112122122111121222122221211111122211222212121111111111111111", "positions_angstrom": [[1.993, 1.491, 8.876], [4.124, 2.274, 7.479], [3.111, 9.827, 10.205], [9.264, 4.665, 5.955], [8.494, 9.719, 10.351], [5.684, 2.677, 5.448], [7.204, 9.289, 9.356], [0.787, 5.386, 11.205], [0.695, 10.499, 11.05], [8.797, 4.752, 7.51], [8.614, 4.2, 12.304], [1.115, 5.74, 9.652], [2.145, 7.383, 7.939], [10.11, 0.345, 8.632], [5.36, 2.329, 12.668], [7.406, 6.247, 17.932], [3.445, 3.415, 9.82], [0.971, 0.713, 7.869], [4.201, 2.12, 5.873], [4.209, 0.537, 5.511], [8.827, 8.846, 5.965], [6.872, 7.671, 9.21], [9.744, 0.26, 10.274], [0.707, 1.694, 6.586], [6.186, 9.282, 5.944], [2.077, 8.446, 6.707], [9.853, 7.606, 6.274], [4.667, 9.713, 6.332], [3.379, 9.093, 13.44], [8.421, 6.984, 13.351], [4.795, 1.106, 11.758], [6.897, 1.962, 13.085], [0.854, 7.152, 8.904], [9.372, 3.225, 11.212], [7.365, 2.613, 7.578], [4.969, 3.699, 11.934], [4.688, 10.034, 7.921], [4.828, 5.868, 10.204], [10.394, 4.654, 15.026], [0.801, 8.291, 10.017], [2.074, 8.53, 12.283], [10.065, 7.369, 7.901], [2.804, 2.816, 5.3], [7.881, 3.848, 8.496], [5.849, 9.835, 10.139], [5.965, 9.688, 15.424], [1.689, 9.894, 7.311], [1.978, 3.761, 7.577], [9.884, 6.194, 11.383], [7.207, 6.165, 11.267], [3.549, 8.567, 6.031], [7.71, 10.076, 7.968], [9.42, 8.032, 14.153], [9.813, 3.186, 15.295], [2.926, 2.761, 8.446], [8.186, 3.61, 5.282], [1.425, 3.113, 6.192], [6.777, 4.906, 8.981], [8.496, 5.885, 12.138], [6.183, 8.521, 16.547], [6.352, 6.216, 9.89], [9.329, 1.568, 11.293], [4.447, 9.603, 14.828], [1.776, 9.244, 10.85], [9.304, 6.249, 5.538], [7.235, 2.443, 5.956], [7.643, 9.903, 6.357], [7.726, 0.898, 5.666], [8.772, 3.393, 9.738], [0.453, 3.731, 11.255], [0.268, 4.088, 5.621], [0.856, 7.983, 5.723], [8.291, 4.737, 22.666], [1.789, 1.254, 18.636], [1.746, 2.984, 22.29], [9.633, 1.54, 19.048], [8.288, 1.238, 22.661], [0.275, 9.985, 20.904], [9.661, 8.234, 21.191], [1.32, 9.49, 16.348], [8.996, 7.87, 15.723], [0.273, 2.986, 20.902], [2.684, 7.966, 16.352], [7.001, 2.692, 17.969], [4.868, 4.825, 19.053], [2.998, 9.992, 20.706], [6.685, 8.277, 19.027], [1.747, 9.985, 22.292], [1.747, 6.484, 22.285], [6.998, 6.485, 22.293], [1.76, 4.523, 18.314], [0.701, 2.836, 18.69], [4.413, 8.237, 21.188], [2.449, 9.913, 18.724], [3.041, 8.237, 22.658], [5.668, 9.888, 18.323], [5.444, 6.686, 18.424], [7.726, 10.225, 17.928], [6.994, 2.984, 22.29], [9.565, 7.538, 18.784], [5.193, 2.927, 18.438], [0.727, 0.276, 15.016], [0.598, 1.236, 22.718], [2.472, 10.482, 13.821], [3.041, 4.734, 22.656], [9.661, 1.235, 21.19], [8.492, 1.532, 17.403], [5.85, 8.239, 22.718], [5.523, 2.984, 20.9], [9.317, 0.419, 15.878], [5.779, 0.54, 16.367], [8.244, 2.691, 15.39], [3.822, 1.142, 15.529], [3.0, 6.487, 20.702], [0.355, 7.203, 14.102], [5.526, 6.487, 20.904], [4.408, 1.234, 21.19], [0.6, 4.738, 22.716], [1.186, 6.469, 16.493], [8.249, 9.985, 20.707], [6.996, 9.985, 22.29], [9.659, 4.736, 21.191], [8.291, 8.235, 22.664], [8.324, 0.999, 14.057], [0.6, 8.232, 22.717], [0.838, 6.284, 18.581], [8.151, 8.238, 17.498], [3.693, 9.841, 17.207], [1.942, 1.741, 15.712], [10.239, 2.838, 16.877], [4.062, 6.618, 16.951], [8.248, 6.485, 20.708], [0.276, 6.484, 20.896], [5.849, 4.735, 22.715], [4.671, 1.06, 19.093], [9.726, 4.975, 19.075], [4.412, 4.735, 21.186], [5.847, 1.234, 22.717], [2.994, 2.981, 20.703], [3.04, 1.237, 22.666], [1.772, 8.06, 18.486], [8.245, 2.989, 20.706], [4.308, 8.423, 19.105], [5.527, 9.986, 20.897], [4.397, 2.262, 14.035], [4.183, 2.768, 16.786], [2.479, 1.894, 11.53], [7.111, 9.918, 14.356], [10.269, 2.081, 14.11], [2.674, 4.369, 15.905], [4.427, 9.844, 9.344], [1.814, 5.799, 12.351], [5.161, 10.13, 11.551], [9.732, 9.602, 13.714], [2.887, 7.712, 14.323], [4.594, 9.048, 12.417], [8.538, 6.135, 19.071], [0.233, 6.136, 15.263], [4.461, 4.406, 10.623], [1.704, 7.157, 13.148]]}, "structure_after_r2SCAN": {"cell_angstrom": [10.5, 10.5, 28.0], "elements": "O O O Si O O Si Si O O O O O O Si O O Si Si O O O Si O O Si Si Si Si O O O Si Si O O O O O O O O O Si O Si O O O O O O Si Si Si O Si O Si O Si O O Si O Si Si O O O O O O O Hf O O O Hf O O O Hf O O O O Hf Hf Hf O Hf Hf Hf O Hf Hf O Hf O Hf Hf O O O Hf Hf O O O O O Hf O O O Hf O O O Hf Hf O Hf O Hf Hf O O O O O O O O O Hf O O O O O O O O O Sr O O Sr Be O Be O O O Be Be Be Be", "tags": "0010101110110011100001100000111101010111100011001100110001111111000011002121222112111212221121211121112122122111121222122221211111122211222212121111111111111111", "positions_angstrom": [[1.993, 1.491, 8.876], [4.124, 2.274, 7.479], [3.126, 9.791, 10.176], [9.264, 4.665, 5.955], [8.532, 9.651, 10.34], [5.684, 2.677, 5.448], [7.234, 9.25, 9.339], [0.81, 5.29, 11.119], [0.728, 10.46, 11.042], [8.797, 4.752, 7.51], [8.637, 4.105, 12.292], [1.105, 5.704, 9.581], [2.145, 7.383, 7.939], [10.11, 0.345, 8.632], [5.446, 2.193, 12.579], [7.521, 5.997, 17.781], [3.441, 3.404, 9.826], [0.971, 0.713, 7.869], [4.201, 2.12, 5.873], [4.209, 0.537, 5.511], [8.827, 8.846, 5.965], [6.891, 7.635, 9.211], [9.772, 0.198, 10.263], [0.707, 1.694, 6.586], [6.186, 9.282, 5.944], [2.077, 8.446, 6.707], [9.853, 7.606, 6.274], [4.667, 9.713, 6.332], [3.494, 8.912, 13.336], [8.485, 6.854, 13.336], [4.78, 0.973, 11.737], [6.981, 1.752, 12.924], [0.854, 7.152, 8.904], [9.379, 3.15, 11.181], [7.365, 2.613, 7.578], [5.112, 3.564, 11.823], [4.688, 10.034, 7.921], [4.842, 5.834, 10.233], [10.495, 4.452, 14.895], [0.784, 8.263, 10.033], [2.136, 8.425, 12.224], [10.065, 7.369, 7.901], [2.804, 2.816, 5.3], [7.881, 3.848, 8.496], [5.892, 9.817, 10.104], [6.115, 9.462, 15.274], [1.689, 9.894, 7.311], [1.978, 3.761, 7.577], [9.911, 6.088, 11.347], [7.241, 6.104, 11.253], [3.549, 8.567, 6.031], [7.71, 10.076, 7.968], [9.545, 7.878, 14.066], [9.922, 2.979, 15.143], [2.926, 2.761, 8.446], [8.186, 3.61, 5.282], [1.425, 3.113, 6.192], [6.769, 4.886, 8.977], [8.527, 5.781, 12.108], [6.327, 8.284, 16.391], [6.357, 6.187, 9.894], [9.337, 1.49, 11.3], [4.588, 9.382, 14.697], [1.805, 9.198, 10.83], [9.304, 6.249, 5.538], [7.235, 2.443, 5.956], [7.643, 9.903, 6.357], [7.726, 0.898, 5.666], [8.76, 3.327, 9.722], [0.463, 3.642, 11.174], [0.268, 4.088, 5.621], [0.856, 7.983, 5.723], [8.38, 4.456, 22.496], [1.87, 1.013, 18.52], [1.836, 2.703, 22.12], [9.724, 1.275, 18.874], [8.378, 0.957, 22.491], [0.365, 9.704, 20.734], [9.751, 7.953, 21.021], [1.473, 9.31, 16.292], [9.167, 7.751, 15.643], [0.363, 2.705, 20.732], [2.815, 7.745, 16.218], [7.136, 2.492, 17.801], [4.974, 4.563, 18.887], [3.088, 9.711, 20.536], [6.791, 8.017, 18.894], [1.837, 9.704, 22.122], [1.837, 6.203, 22.115], [7.088, 6.204, 22.123], [1.869, 4.273, 18.188], [0.779, 2.593, 18.526], [4.503, 7.956, 21.018], [2.53, 9.676, 18.539], [3.131, 7.956, 22.488], [5.778, 9.621, 18.184], [5.563, 6.424, 18.267], [7.835, 9.984, 17.793], [7.084, 2.703, 22.12], [9.673, 7.274, 18.664], [5.342, 2.663, 18.323], [0.857, 0.097, 14.944], [0.688, 0.955, 22.548], [2.619, 10.311, 13.764], [3.131, 4.453, 22.486], [9.751, 0.954, 21.02], [8.584, 1.284, 17.236], [5.94, 7.958, 22.548], [5.613, 2.703, 20.73], [9.442, 0.218, 15.715], [5.915, 0.302, 16.231], [8.36, 2.457, 15.192], [3.961, 0.928, 15.396], [3.089, 6.206, 20.532], [0.462, 7.02, 14.003], [5.615, 6.206, 20.734], [4.498, 0.953, 21.02], [0.69, 4.457, 22.546], [1.327, 6.237, 16.354], [8.339, 9.704, 20.537], [7.086, 9.704, 22.12], [9.749, 4.454, 21.021], [8.381, 7.954, 22.494], [8.461, 0.803, 13.835], [0.69, 7.951, 22.546], [0.954, 6.036, 18.441], [8.261, 8.0, 17.387], [3.834, 9.59, 17.074], [2.08, 1.545, 15.63], [10.322, 2.619, 16.726], [4.181, 6.374, 16.785], [8.337, 6.204, 20.538], [0.365, 6.204, 20.726], [5.939, 4.454, 22.545], [4.794, 0.793, 18.94], [9.83, 4.706, 18.911], [4.502, 4.454, 21.016], [5.937, 0.954, 22.546], [3.084, 2.7, 20.533], [3.13, 0.956, 22.496], [1.871, 7.804, 18.369], [8.335, 2.708, 20.536], [4.415, 8.133, 18.936], [5.617, 9.705, 20.727], [4.524, 2.163, 13.977], [4.318, 2.51, 16.697], [2.507, 1.837, 11.506], [7.254, 9.738, 14.207], [10.444, 1.886, 13.981], [2.876, 4.165, 15.848], [4.45, 9.822, 9.335], [1.888, 5.675, 12.226], [5.212, 10.021, 11.51], [9.879, 9.419, 13.572], [2.991, 7.522, 14.194], [4.686, 8.86, 12.29], [8.658, 5.872, 18.904], [0.383, 5.913, 15.123], [4.509, 4.352, 10.603], [1.791, 7.015, 13.04]]}, "run_times": ["melt and quench of 2 cells with the learned potential PET-MAD, 64 runs (160 atoms): 2,404 to 5,234 s each on 4 vCPUs (AMD EPYC, Intel Xeon).", "r²SCAN relaxation, 128 runs (160 atoms): 104 to 851 s each on 16 vCPUs (AMD EPYC, Intel Xeon).", "HSE06 single point, 4 runs (160 atoms): 372 to 573 s each on 16 vCPUs (AMD EPYC, Intel Xeon)."]}